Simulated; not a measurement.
{"title": "As in place of P, by its depth in GaP(110)", "sort": "surface segregation", "process": "epitaxy on GaP from the vapour, or its doping, pretreatment or contamination", "equation": "As (deep) + P (shallow) → As (shallow) + P (deep)", "surface": "GaP(110): unreconstructed, and the face of cleavage rather than the usual one of growth. It is clean.", "series": [{"series": "surface segregation, as the crystal changes (dopant: As; its sublattice: anion sites; face: (110); cover: none)", "what_changes": "the crystal", "here": "GaP"}, {"series": "surface segregation, as the face changes (dopant: As; its sublattice: anion sites; crystal: GaP; cover: none)", "what_changes": "the face", "here": "(110)"}, {"series": "surface segregation, as the dopant changes (its sublattice: anion sites; crystal: GaP; face: (110); cover: none)", "what_changes": "the dopant", "here": "As"}], "method": {"slab": "The slab has 9 atomic layers, and was built at the bulk's r²SCAN+rVV10 lattice constants. Its lowest layer is held, as is the underside's ending of H. The top's reconstruction and cover were chosen, and weren't tested against others. The dopant was relaxed from the lattice's sites. No other form, such as an interstitial, was searched for. For this record DFT relaxed all but the 24 held atoms of the slab's 120 (Ga₅₄AsP₅₃H₁₂), in a periodic cell of 11.53 by 10.87 Å at 90° (1.25 nm²) that is 30 Å high.", "dft": "Plane-wave PAW DFT in our DFT code, with a cutoff of 510 eV (around which the plane waves fade out), a 2×2 mesh of k-points shifted from Γ by 0.5 and 0.5 of a step, Gaussian smearing of 0.02 eV and a dipole correction. Structures were converged on r²SCAN+rVV10's own forces, to 0.03 eV/Å unless a doubt says otherwise, by our optimiser, in which a learned potential only chooses the next point. Each energy is then a single point with a search for lower electronic states, magnetic ones included. The values in HSE06-D3(BJ), rev-vdW-DF2, RPBE and ωB97M-V are such single points on r²SCAN+rVV10's structures, and not those methods' own minima or saddles. RPBE has no dispersion term, so can put a state that dispersion binds, as it does a large adsorbed molecule, far too high.", "search": "Each slab was relaxed by DFT from the built lattice, with no search for rebuilt forms, so a lower form may exist."}, "known_errors": ["This sort of step missed our check against measurements. Against 6 measured segregation enthalpies on Si(001) and Ge(001), r²SCAN+rVV10 was off by 0.29 eV on average (53% of their mean size), and too low in 4. On the same structures the error was 0.30 eV (53%) in HSE06-D3(BJ), 0.26 eV (47%) in rev-vdW-DF2, 0.28 eV (51%) in RPBE. Of 9 differences over 0.3 eV between those cases, r²SCAN+rVV10 had the right sign in 8, and was off by 0.39 eV (72%) on average. The references are all one laboratory's, from growth that may not have reached equilibrium, and no compound was checked.", "On our structures, mostly of non-metals, VASP's single points repeated 133 of r²SCAN+rVV10's barriers to 0.008 eV on average (1% of their mean size), and 159 reaction energies to 0.012 eV (1%). A finer k-mesh moved such values by under 0.01 eV on average (under 1%), and by 0.17 eV at most.", "Segregation energies can depend more on the k-mesh than that average, where the dopant gives a carrier. A dopant can also give its carrier to the surface's own states, and its energy then needn't have levelled off by the deep reference's layer.", "Energies are electronic ones, extrapolated to no smearing, with no zero-point, thermal or entropy terms and no spin–orbit coupling. They hold for this slab and coverage, and the slab's size wasn't varied for this case."], "values": [{"quantity": "segregation energy to the top atomic layer", "definition": "The neutral slab's energy with the As atom there, less that with it in the sixth atomic layer, so it's negative where the shallower site is favoured. There is one As atom to 125 Å² of the face, so neither state is the dilute bulk's.", "eV": {"r²SCAN+rVV10": -0.27, "HSE06-D3(BJ)": -0.24, "rev-vdW-DF2": -0.31, "RPBE": -0.31, "ωB97M-V": -0.24}, "agreement": "The slab's 4 methods with dispersion agree on the sign, and span 0.07 eV, or 26% of r²SCAN+rVV10's value. RPBE, without dispersion, has the same sign as r²SCAN+rVV10."}, {"quantity": "segregation energy to the second atomic layer", "definition": "As for the value before, at this site.", "eV": {"r²SCAN+rVV10": -0.01, "HSE06-D3(BJ)": 0.0, "rev-vdW-DF2": -0.03, "RPBE": -0.03, "ωB97M-V": -0.01}, "agreement": "The slab's 4 methods with dispersion span 0.03 eV."}, {"quantity": "segregation energy to the third atomic layer", "definition": "As for the value before, at this site.", "eV": {"r²SCAN+rVV10": -0.04, "HSE06-D3(BJ)": -0.03, "rev-vdW-DF2": -0.04, "RPBE": -0.05, "ωB97M-V": -0.04}, "agreement": "The slab's 4 methods with dispersion agree on the sign, and span 0.01 eV. RPBE, without dispersion, has the same sign as r²SCAN+rVV10."}, {"quantity": "segregation energy to the fourth atomic layer", "definition": "As for the value before, at this site.", "eV": {"r²SCAN+rVV10": 0.0, "HSE06-D3(BJ)": 0.0, "rev-vdW-DF2": 0.0, "RPBE": 0.0, "ωB97M-V": 0.0}, "agreement": "The slab's 4 methods with dispersion span 0.00 eV."}], "states": {"about": "All of these are r²SCAN+rVV10's, unless a key names another method. An atom's number is its place in the cell, and a bonded neighbour is any atom within about 1.3 times the sum of the covalent radii, which at a saddle can be a mere contact. A slab's gap and edges are those of the whole thin slab at its k-points, surface states and underside included, so they aren't the material's own. Those points omit Γ, so they can overstate even the slab's gap, and serve only to compare states. The dipole is the whole cell's, and is positive where its positive end is on top.", "each": [{"state": "As in the top atomic layer", "formula": "Ga₅₄AsP₅₃H₁₂", "forms_relaxed_by_dft": 1, "bonded_neighbours_Å": {"As2": "Ga5 2.40, Ga4 2.40, Ga14 2.48"}, "bader_charges_e": {"As2": -0.62}, "gap_eV": {"r²SCAN+rVV10": 1.76, "HSE06-D3(BJ)": 2.21}, "band_edges_from_the_vacuum_eV": {"r²SCAN+rVV10": {"highest_filled": -5.69, "lowest_empty": -3.93}, "HSE06-D3(BJ)": {"highest_filled": -5.91, "lowest_empty": -3.71}}, "dipole_e_Å": -0.25, "positions_Å": "As2 3.84 1.11 22.99; Ga4 1.89 2.30 22.27; Ga5 5.80 2.30 22.27; Ga14 3.84 -0.06 20.81"}, {"state": "As in the second atomic layer", "formula": "Ga₅₄AsP₅₃H₁₂", "forms_relaxed_by_dft": 1, "bonded_neighbours_Å": {"As17": "Ga5 2.39, Ga20 2.42, Ga21 2.42, Ga29 2.44"}, "bader_charges_e": {"As17": -0.78}, "gap_eV": {"r²SCAN+rVV10": 1.73, "HSE06-D3(BJ)": 2.18}, "band_edges_from_the_vacuum_eV": {"r²SCAN+rVV10": {"highest_filled": -5.69, "lowest_empty": -3.95}, "HSE06-D3(BJ)": {"highest_filled": -5.91, "lowest_empty": -3.73}}, "dipole_e_Å": -0.26, "positions_Å": "Ga5 5.77 2.20 22.32; As17 5.77 4.02 20.76; Ga20 3.80 5.43 20.83; Ga21 7.74 5.43 20.83; Ga29 5.77 2.61 18.76"}, {"state": "As in the third atomic layer", "formula": "Ga₅₄AsP₅₃H₁₂", "forms_relaxed_by_dft": 1, "bonded_neighbours_Å": {"As26": "Ga38 2.42, Ga29 2.42, Ga28 2.42, Ga14 2.46"}, "bader_charges_e": {"As26": -0.8}, "gap_eV": {"r²SCAN+rVV10": 1.73, "HSE06-D3(BJ)": 2.18}, "band_edges_from_the_vacuum_eV": {"r²SCAN+rVV10": {"highest_filled": -5.69, "lowest_empty": -3.96}, "HSE06-D3(BJ)": {"highest_filled": -5.91, "lowest_empty": -3.73}}, "dipole_e_Å": -0.26, "positions_Å": "Ga14 3.84 -0.09 20.90; As26 3.84 1.27 18.85; Ga28 1.88 2.68 18.79; Ga29 5.81 2.68 18.79; Ga38 3.84 -0.10 16.85"}, {"state": "As in the fourth atomic layer", "formula": "Ga₅₄AsP₅₃H₁₂", "forms_relaxed_by_dft": 1, "bonded_neighbours_Å": {"As41": "Ga29 2.41, Ga53 2.42, Ga44 2.42, Ga45 2.42"}, "bader_charges_e": {"As41": -0.78}, "gap_eV": {"r²SCAN+rVV10": 1.73, "HSE06-D3(BJ)": 2.18}, "band_edges_from_the_vacuum_eV": {"r²SCAN+rVV10": {"highest_filled": -5.69, "lowest_empty": -3.96}, "HSE06-D3(BJ)": {"highest_filled": -5.91, "lowest_empty": -3.73}}, "dipole_e_Å": -0.26, "positions_Å": "Ga29 5.77 2.61 18.85; As41 5.77 4.01 16.89; Ga44 3.80 5.41 16.90; Ga45 7.74 5.41 16.90; Ga53 5.77 2.61 14.92"}, {"state": "As in the sixth atomic layer", "formula": "Ga₅₄AsP₅₃H₁₂", "forms_relaxed_by_dft": 1, "bonded_neighbours_Å": {"As65": "Ga77 2.41, Ga53 2.41, Ga68 2.42, Ga69 2.42"}, "bader_charges_e": {"As65": -0.79}, "gap_eV": {"r²SCAN+rVV10": 1.73, "HSE06-D3(BJ)": 2.18}, "band_edges_from_the_vacuum_eV": {"r²SCAN+rVV10": {"highest_filled": -5.69, "lowest_empty": -3.96}, "HSE06-D3(BJ)": {"highest_filled": -5.91, "lowest_empty": -3.73}}, "dipole_e_Å": -0.26, "positions_Å": "Ga53 5.77 2.61 15.03; As65 5.77 4.01 13.06; Ga68 3.80 5.40 13.04; Ga69 7.74 5.40 13.04; Ga77 5.77 2.61 11.09"}]}, "run_times": ["r²SCAN+rVV10 relaxation in our DFT code, with the learned potential PET-MAD choosing the steps, 5 runs (120 atoms): 81 to 271 s each on 16 vCPUs (AMD EPYC, Intel Xeon).", "r²SCAN+rVV10 single point in our DFT code, with a search for lower electronic states, 5 runs (120 atoms): 182 to 583 s each on 16 vCPUs (AMD EPYC, Intel Xeon).", "rev-vdW-DF2 single point in our DFT code, with a search for lower electronic states, 5 runs (120 atoms): 136 to 246 s each on 16 vCPUs (AMD EPYC, Intel Xeon).", "RPBE single point in our DFT code, with a search for lower electronic states, 5 runs (120 atoms): 110 to 209 s each on 16 vCPUs (AMD EPYC, Intel Xeon).", "HSE06-D3(BJ) single point in our DFT code, with a search for lower electronic states (120 atoms): 27 s on one H100.", "a run of our DFT code that needed more memory, 2 runs (120 atoms): 2,931 to 3,832 s each on 16 vCPUs (Intel Xeon).", "ωB97M-V single point in our DFT code, with a search for lower electronic states (120 atoms): 3,655 s on 32 vCPUs (Intel Xeon).", "HSE06-D3(BJ) single point in our DFT code, with a search for lower electronic states, 4 runs (120 atoms): 1,223 to 3,076 s each on 16 vCPUs (AMD EPYC, Intel Xeon).", "ωB97M-V single point in our DFT code, with a search for lower electronic states, 4 runs (120 atoms): 66 to 67 s each on one H100."]}